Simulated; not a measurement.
{"formula": "Fr2Ga2Sb2O7", "space_group": "P-3m1", "property": "refractive index and optical absorption", "method": {"name": "r²SCAN by independent particles, moved to HSE06's gap, without excitons, local fields, phonons or spin–orbit coupling", "program": "dft", "known_error": "In our tests on 54 crystals with direct gaps over 1.2 eV, it missed the refractive index measured below the gap by 3% on average, while Abbe numbers were about a quarter too high, and absorption near the edge was often only half the measured."}, "notes": ["If p, d or f levels of Sb form a band edge, spin–orbit coupling mixes them, which can shrink the spread between polarisations.", "The remaining notes are on the crystal's structure and ground state.", "Nearly all the compounds of Fr from which the hull is built are copies of like elements' compounds, so a missing competing phase is likelier than usual.", "The gap in r²SCAN is typically 20 to 30% too narrow, by our tests."], "values": {"refractive_index_at_long_wavelengths": 1.8, "electronic_permittivity": 3.25, "refractive_index_at_589_nm": 1.84, "refractive_index_at_589_nm_by_polarisation": {"across c": 1.86, "along c": 1.8}, "birefringence_at_long_wavelengths": 0.05, "birefringence_at_589_nm": 0.061, "abbe_number": 28, "onset_of_direct_absorption_at_1_per_μm_eV": 4.77, "onset_above_band_gap_eV": 0.07, "onset_of_direct_absorption_at_10_per_μm_eV": 4.85, "direct_absorption_at_589_nm_per_μm": 0, "efficiency_of_an_ideal_solar_cell_0.5_μm_thick_by_direct_absorption_percent": 0.0}, "structure": {"cell": {"a": 5.831, "c": 9.407}, "sites": [["Fr", "2d", "1/3", "2/3", 0.3992], ["Ga", "2c", 0, 0, 0.1893], ["Sb", "2d", "1/3", "2/3", 0.8507], ["O", "1a", 0, 0, 0], ["O", "6i", 0.1708, 0.8292, 0.7369]], "relaxed_in": "r²SCAN", "starting_structure": "a guess, made by putting other elements into another crystal's structure, with its cell estimated from like compounds, by learned potentials and a fit to DFT's volumes"}, "ground_state": {"method": "r²SCAN", "program": "dft", "energy_above_hull_meV_per_atom": 0, "magnetic_order": "none"}, "notes_on_the_results": {"notes": ["Every transition is moved up by 0.78 eV, which makes the least direct gap 4.77 eV, as in HSE06. The band gap in HSE06 is 4.71 eV, and without phonons nothing is absorbed between the two.", "The transition across r²SCAN's least direct gap, at K, is allowed: its Kane energy 2|p|²/m is 2.01 eV, as a mean over polarisations (3.0 across c and 0.00 along c). That is summed over the 2 transitions within about 0.03 eV of the lowest.", "Some polarisation reaches 1 per μm at 4.77 eV, and at 5.08 eV all of them do, a spread of 0.31 eV. By axis, it is first reached at 4.77 eV across c and 5.08 eV along c.", "Up to 12 eV, the mean ε₂, smoothed by 0.1 eV, has 6 peaks, of which the lowest in energy and the most prominent are 3.0 at 5.2 eV, 2.7 at 5.8 eV, 2.8 at 7.7 eV and 2.7 at 9.8 eV.", "The onsets share the error of HSE06's gap. In our tests on crystals other than halides to which it gave 4 to 6 eV, HSE06 missed 14 measured band gaps by 0.4 eV on average, nearly always too narrow, and 28 edges of absorption by as much, either way."]}, "run_times": {"this_property": ["HSE06 single point with band energies (13 atoms, 36 k-points, bands at 6 k-points): 43 s on 32 vCPUs (Intel Xeon).", "r²SCAN single point with independent-particle optics, 2 runs (13 atoms, 75 k-points): 27 s (1 k-point for the optics, 28 empty bands) and 12 min (53 empty bands, k·p interpolation between the k-points) on 4 vCPUs (Intel Xeon).", "Together these used 72 vCPU-minutes."]}}